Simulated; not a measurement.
{"formula": "Ga2AlN3", "space_group": "Imm2", "property": "point defect", "of": {"defect": "N vacancy", "site": ["N", "4d", 0, 0.1627, 0.7565]}, "method": {"name": "r²SCAN supercell at one k-point, searched from several starting structures in PBEsol, corrected for its size, and set against HSE06's band edges", "program": "VASP 6.6.1, with our DFT code for the band edges and the permittivity, and pydefect 0.10.1 for the correction", "known_error": "Seven anion vacancies' levels were 0.6 eV from measured ones on average; formation energies were 0.5 eV off for Schottky and Frenkel pairs, nearly all in halides, and a like calculation of neutral oxygen vacancies was 0.8 eV off."}, "notes": ["The remaining notes are on the crystal's structure and ground state.", "The gap in r²SCAN is typically 20 to 30% too narrow, by our tests."], "caution": "Some of these results are doubtful; see the notes after them.", "values": {"host_band_gap_eV": 3.77, "stable_charges": [3, 2, 1, 0, -1], "transition_levels": [{"charges": "+3/+2", "above_valence_band_eV": 0.38, "below_conduction_band_eV": 3.38}, {"charges": "+2/+1", "above_valence_band_eV": 0.51, "below_conduction_band_eV": 3.26}, {"charges": "+1/0", "above_valence_band_eV": 3.17, "below_conduction_band_eV": 0.59}, {"charges": "0/-1", "above_valence_band_eV": 3.54, "below_conduction_band_eV": 0.22}], "formation_energy_with_fermi_level_at_valence_band_top_eV": {"+3": -0.96, "+2": -0.58, "+1": -0.07, "0": 3.1, "-1": 6.65, "-2": 11.13}, "formation_energy_with_fermi_level_in_mid_gap_eV": 1.81, "growth_for_these_energies": {"favours_the_defect": "most", "chemical_potentials_from_elements_at_0_K_eV": {"N": -1.31}, "in_equilibrium_with": ["the phases into which the crystal would decompose, in its place", "elemental Ga", "solid GaN from the Materials Project"]}, "opposite_growth": {"chemical_potentials_from_elements_at_0_K_eV": {"N": -1.03}, "in_equilibrium_with": ["the phases into which the crystal would decompose, in its place", "N₂ gas at 1000 K and 1 bar"], "adds_to_formation_energy_eV": 0.28}, "unpaired_electrons": {"+3": 0, "+2": 1, "+1": 0, "0": 1, "-1": 0}, "capture_of_a_carrier": {"charge_before": 0, "captures": "hole", "zero_phonon_line_eV": 3.17, "relaxation_energy_eV": 0.69, "mean_phonon_energy_meV": 54, "huang_rhys_factor": 12.7, "classical_barrier_to_nonradiative_capture_eV": 2.25, "emission_peak_if_radiative_eV": 2.49, "emission_width_at_300_K_eV": 0.51}}, "structure": {"cell": {"a": 3.151, "b": 9.453, "c": 4.451}, "sites": [["Ga", "4d", 0, 0.3341, 0], ["Al", "2a", 0, 0, 0.0011], ["N", "2b", 0, 0.5, 0.7377], ["N", "4d", 0, 0.1627, 0.7565]], "relaxed_in": "r²SCAN", "starting_structure": "a calculated one from the Alexandria database"}, "ground_state": {"method": "r²SCAN", "program": "our DFT code", "energy_above_hull_meV_per_atom": 13, "magnetic_order": "none"}, "notes_on_the_results": {"notes": ["Charges from +3 to −3 were calculated, in a supercell of 72 atoms whose images lie 9.5 Å apart. There, at one mean-value k-point, away from Γ, VASP relaxed 20 defect structures with PBEsol, and then, with r²SCAN, the best at each charge that the defect held. A relaxation stops, often at its first step in the second functional, once it is predicted to gain under 4 meV more in the first or 8 meV in the second, and that gain is counted. One that runs out of steps may have up to 50 meV left. The size correction (after Kumagai and Oba) uses a static permittivity of 9.2. Of two sites it is on the one that is lowest at a charge of +3, by 0.36 eV in PBEsol. Its other charges were started only there, and on another site its levels may differ.", "Aligned by the mean electrostatic potential, HSE06's valence-band top lies 0.60 eV below r²SCAN's, and its conduction-band bottom 0.22 eV above r²SCAN's, whose gap is 2.95 eV with the supercell's settings. Unless it is said below, a deep level stays put while those edges move, so its depth changes by that edge's shift.", "At a charge of +3, its nearest Al (at first 1.88 Å away) moves about 0.4 Å outwards, and its 3 nearest Ga (at first 1.95 Å away) move about 0.4 Å outwards. At a charge of +2, with one unpaired electron and 50% of the atoms' spin on three Ga and four N, its nearest Al (at first 1.88 Å away) moves about 0.25 Å outwards, and its 3 nearest Ga (at first 1.95 Å away) move about 0.2 Å outwards. At a charge of +1, its nearest Al (at first 1.88 Å away) moves about 0.15 Å outwards, and its 3 nearest Ga (at first 1.95 Å away) move by under 0.05 Å on average. At a charge of 0, with one unpaired electron and 46% of the atoms' spin on three Ga, its nearest Al (at first 1.88 Å away) moves about 0.05 Å outwards, and its 3 nearest Ga (at first 1.95 Å away) move about 0.05 Å inwards. At a charge of −1, its nearest Al (at first 1.88 Å away) moves about 0.05 Å inwards, and its 3 nearest Ga (at first 1.95 Å away) move about 0.1 Å inwards.", "These energies put the crystal 13 meV per atom above its competing phases of other formulas, which is within the functional's error, so it is taken as level with them, which narrows the chemical potentials' range or fixes them.", "At a charge of 0 the defect can capture a hole from the valence-band top, which frees 3.17 eV. The atoms then move, by 2.4 amu^½ Å in mass-weighted distance, and give 0.69 eV to phonons, so the emission peaks at 2.49 eV. Of that relaxation, 0.18 eV is the correction for the cell's size, mostly for the ions' polarisation beyond it. The motion and its forces are only those within the cell. By the forces that set off that motion, the phonons' mean energy is 54 meV, and so the Huang–Rhys factor is 13. That makes the band 0.45 eV wide at half its height in the cold, and 0.51 eV at 300 K. The two states' parabolas cross 2.3 eV up, which is the classical barrier to capture without light. Any error in HSE06's gap passes into these energies. Stiff modes rule the phonons' mean energy, so the Huang–Rhys factor is a lower bound. In our tests in GaN, this method's emission peaks were 0.15 to 0.9 eV too low.", "With the Fermi level at the valence-band top, the formation energy is 15.93 eV at a charge of −3. By these runs that charge is never stable, and in a larger cell the defect may not keep it.", "N₂ is taken as no richer than at 1000 K and 1 bar, and all else is at 0 K. With the Fermi level less than 0.32 eV above the valence-band top its energy is below zero, so it would form until it had pushed the Fermi level back.", "The size correction reaches 1.5 eV, so the energy at a charge of +3 is less sure. The level (+3/+2) lies inside r²SCAN's own valence band, and would leave the gap if it moved with that edge to HSE06's. The level (+2/+1) lies inside r²SCAN's own valence band, and would leave the gap if it moved with that edge to HSE06's. The charge +2 is stable by only 0.06 eV, which is within this method's error, so it may not be stable at all. HSE06 often makes so wide a gap too narrow, by a few tenths of an eV or, in the widest, by over 2 eV, so levels may lie further from one edge or both than is given, and one just inside the true gap may be missed. The edges' error also passes into the formation energies of charged states, and of those with a shallow or localised carrier."]}, "run_times": {"this_property": ["Our DFT code, r²SCAN single point (6 atoms, 135 k-points): 6 s on 4 vCPUs (Intel Xeon Platinum 8488C).", "Our DFT code, HSE06 single point (6 atoms, 135 k-points): 12 s on 16 vCPUs (AMD EPYC).", "Our DFT code, r²SCAN single point with band energies (6 atoms, 243 k-points, bands at 4 k-points): 9 s on 4 vCPUs (Intel Xeon Platinum 8175M).", "Our DFT code, r²SCAN DFPT Γ-point phonons, permittivity and Born charges with their ground state (6 atoms, 240 k-points, further k-points of its own for the field's response): 40 s on 4 vCPUs (Intel Xeon 6975P-C).", "pydefect, finite-size charge corrections, 25 runs: 2 to 3 s each on 4 vCPUs (Intel Xeon), summing to 51 s.", "Its runs, timed or not, include those on the perfect crystal, and any on an element, but not those behind its hull of competing phases."]}}